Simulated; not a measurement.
{"formula": "Rb2KHg2F7", "space_group": "I4/mmm", "property": "band gap", "method": {"name": "HSE06, without phonons or spin–orbit coupling, but for the values that name the coupling", "program": "dft", "known_error": "In our tests on 150 semiconductors to which it gave 1 to 4 eV, HSE06 missed the measured gap by 0.3 eV on average, and was up to about 1 eV too narrow in ionic ones."}, "notes": ["HSE06's band edges were sought on its k-mesh, at points where the ground state's bands lie at or near their edges, and where its own levels pointed to a narrower gap. So a place that symmetry doesn't fix is usually taken from those bands, and is only rough.", "The change that spin–orbit coupling makes to the gap is from HSE06 made self-consistent with it.", "In our tests on 16 gaps under 4 eV, HSE06 with the coupling was 0.2 eV narrower than measured on average, and it can be 1 eV narrower in an ionic crystal.", "Coordinates of k are in the reciprocal axes of the conventional cell."], "structure": {"cell": {"a": 4.555, "c": 22.527}, "sites": [["Rb", "4e", 0, 0, 0.1809], ["K", "2a", 0, 0, 0], ["Hg", "4e", 0, 0, 0.4001], ["F", "2b", 0, 0, 0.5], ["F", "4e", 0, 0, 0.3009], ["F", "8g", 0, 0.5, 0.0939]], "relaxed_in": "r²SCAN", "starting_structure": "a calculated one from the Alexandria database"}, "values": {"band_gap_eV": 3.02, "gap_type": "indirect", "valence_top_at": "zone-boundary point k = (0.5, 0.5, 0.5)", "conduction_bottom_at": "Γ", "least_direct_gap_eV": 4.66, "least_direct_gap_at": "near k = (0.22, 0, 0)", "band_gap_with_spin_orbit_eV": 2.9, "least_direct_gap_with_spin_orbit_eV": 4.54}, "ground_state": {"method": "r²SCAN", "program": "dft", "energy_above_hull_meV_per_atom": 28, "band_gap_eV": 1.81, "band_gap_with_spin_orbit_eV": 1.69, "magnetic_order": "none"}, "run_times": {"this_property": ["HSE06 single point with band energies, 2 runs (12 atoms): 12 s (25 k-points, bands at 3 k-points) and 23 s (49 k-points, bands at 7 k-points) on 16 vCPUs.", "HSE06+SOC single point with band energies (12 atoms, 25 k-points, bands at 3 k-points): 79 s on 16 vCPUs (Intel Xeon).", "Together these used 30 vCPU-minutes."]}}